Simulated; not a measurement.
{"fragment": "cyclo[CH(SiCl)CHCHCHCH]", "formula": "SiC5H5Cl", "face": "NiSi₂(111)", "about": "Part of a network of reactions for the thermal atomic layer deposition of NiSi2 on itself. The slab was cut from the crystal at rev-vdW-DF2's lattice (a = 5.437 Å), and is 10.9 Å thick, with its lowest 50% of atoms held and Si outermost. In rev-vdW-DF2 it had the lowest surface energy of 18 endings of 9 low-index faces that aren't polar, each in its smallest cell, at chemical potentials midway between those of the film's equilibria with its two neighbouring solids. In rev-vdW-DF2's tests of this slab with Cl, CO and an adatom, a finer k-mesh than the energies' moved an energy of adsorption by up to 0.02 eV (2.5%), a wider cell (where the site was the same) by 0.009 eV (1.1%), and more held layers by 0.01 eV (1.2%), where the percentages are of those energies' mean size.", "method": "Plane-wave PAW DFT. rev-vdW-DF2 made the structures and vibrations, from starts that learned potentials proposed, and r²SCAN+rVV10, optB88-vdW and RPBE are single points on those structures. optB88-vdW is close kin to rev-vdW-DF2, so their agreement shows little, and RPBE has no dispersion, so it binds large fragments too weakly. A star marks what is adsorbed. Each fragment is alone in its cell on a clean face, where a film that grows is crowded and rough. Energies are electronic, with no zero-point energy unless they say so. The slab is Ni36Si72, with its lowest 54 atoms held, in a cell of 1.15 nm² by 27.5 Å, with a dipole correction. Its k-mesh is 2×2 shifted for structures and 3×3 shifted for energies, which are extrapolated from a Gaussian smearing of 0.2 eV. Each energy had a search for lower electronic states. rev-vdW-DF2's also tested for a magnet, and the other methods have spin only where it found one. Free molecules and solids were relaxed in rev-vdW-DF2 too, in cells and meshes of their own, and each method has one cutoff for them and the slab. Atoms count as bonded within 1.22 times the sum of their covalent radii plus 0.1 Å, and hollows of different stacking aren't told apart. Wavenumbers are with the slab held still, so by the reduced mass the stretch of a bond to one of its atoms is too low, by up to about half where that atom is much the lighter.", "search": "The learned potential PET-MAD relaxed 112 starts, which were made by docking it at random sites. It then tried 96 changes to the lowest. Another learned potential relaxed 144 more starts. DFT relaxed 4 of the proposed structures.", "known_errors": ["Against 9 binding energies of H, O and small molecules on Ru, Rh and Ir, derived from measurements, the mean absolute error was 0.33 eV (29% of the mean size) in rev-vdW-DF2, 0.49 (43%) in r²SCAN+rVV10, 0.33 (29%) in optB88-vdW and 0.29 (25%) in RPBE. In rev-vdW-DF2, all of them were too strong. RPBE's error is mostly that of NH₃ and two alkanes, which it binds too weakly or not at all. In rev-vdW-DF2, 7 differences between them of over 0.2 eV (0.61 on average) were 25% off, and 100% had the right sign. So rev-vdW-DF2 missed our pass mark (0.2 eV and 25%, with differences under 50% off and 85% right in sign). Trends between faces are barely tested. No measured case had a halogen, a precursor or a large ligand, or was on Mo or a compound.", "A random 75 early fragments were searched again, about three times as hard and from another seed. In rev-vdW-DF2 that found a state over 0.1 eV lower (3% of a mean formation energy) in 6 of them, by at most 0.8 eV. The larger ones among them had had about 50 to 65 starts on PET-MAD, where later ones have 112."], "first_starts_that_became_something_else_on_PET-MAD": {"[Cl][Si]1[CH]2[CH][CH][CH][CH]21*": 16, "cyclo[CH(Si)CHCHCHCH]* + Cl*": 2, "[Cl][Si]12[CH]3[CH][CH][CH]1[CH]32*": 1, "cyclo[CCHCH(SiCl)CHCH]* + H*": 1}, "formation_energy_eV": {"reaction": "HCl(g) + SiH4(g) + 5 CH4(g) → cyclo[CH(SiCl)CHCHCHCH]* + 10 H2(g)", "rev-vdW-DF2": 3.98, "r²SCAN+rVV10": 4.6, "optB88-vdW": 3.94, "RPBE": 5.93, "range": "1.99 eV, 43% of their mean size (0.66 eV without RPBE)", "signs": "agree"}, "in_rev-vdW-DF2": {"bonded": "Si to 1 Ni and 2 Si; C to 1 Si (×2)", "bonds_to_the_slab_Å": {"Si2–Si(s)": [2.4, 2.53], "Si2–Ni(s)": [2.42], "C5–Si(s)": [1.96], "C7–Si(s)": [2.02]}, "own_bonds_Å": {"Cl1–Si2": 2.12, "Si2–C3": 1.93, "C3–C5": 1.55, "C5–C7": 1.59, "C7–C9": 1.49, "C3–C11": 1.5, "C9–C11": 1.34}, "bader_charge_e": -0.97, "bader_charges_e": {"Cl1": -0.74, "Si2": 1.37, "C3": -0.59, "C5": -0.57, "C7": -0.51, "C9": -0.03, "C11": -0.05}, "work_function_eV": {"clean": 4.74, "with_it": 4.52}, "d_band_centre_of_the_bonded_atoms_when_clean_eV": -2.67, "largest_move_of_a_slab_atom_Å": 0.27, "poses_and_their_eV_above_it_on_the_structures_mesh": [["Si to 1 Ni and 2 Si; C to 1 Si (×2)", 0.0], ["Si to 1 Ni and 1 Si; C to 1 Si (×2)", 0.01], ["Si to 1 Ni and 2 Si; C to 1 Si (×2)", 0.26], ["Si to 1 Ni and 2 Si; C to 1 Si", 0.45]], "structure_Å": "Cl1 0.00 0.00 2.85; Si2 -1.51 -0.67 1.52; C3 -3.07 -0.99 2.62; H4 -2.81 -1.80 3.32; C5 -4.34 -1.31 1.79; H6 -4.90 -2.11 2.31; C7 -5.24 0.00 1.85; H8 -6.27 -0.27 2.16; C9 -4.55 0.84 2.87; H10 -4.95 1.79 3.20; C11 -3.39 0.31 3.30; H12 -2.71 0.77 4.02; Ni(s) -1.99 -1.08 -0.82; Si(s) -1.92 1.19 0.06; Si(s) -0.07 -2.19 0.11; Si(s) -3.99 -2.07 0.02; Si(s) -5.66 0.96 0.13"}, "run_times": ["a search for a fragment's poses with the learned potential PET-MAD (120 atoms): 1,414 s on 16 vCPUs (AMD EPYC).", "relaxations with a learned potential, and not DFT (120 atoms): 35 s on one shared H100.", "rev-vdW-DF2 relaxation of a slab, 5 runs (108 to 120 atoms): 33 to 189 s each on 16 vCPUs (AMD EPYC).", "rev-vdW-DF2 single point on a slab, with a search for lower electronic states, 4 runs (108 to 120 atoms): 26 to 357 s each on 16 vCPUs (AMD EPYC).", "r²SCAN+rVV10 single point on a slab, with a search for lower electronic states, 2 runs (108 to 120 atoms): 128 to 162 s each on 16 vCPUs (AMD EPYC).", "optB88-vdW single point on a slab, with a search for lower electronic states, 2 runs (108 to 120 atoms): 47 to 66 s each on 16 vCPUs (AMD EPYC).", "RPBE single point on a slab, with a search for lower electronic states, 2 runs (108 to 120 atoms): 34 to 45 s each on 16 vCPUs (AMD EPYC).", "rev-vdW-DF2 force constants of an adsorbate by finite differences in the DFT code, 2 runs (120 atoms): 592 to 1,130 s each on 16 vCPUs (AMD EPYC)."]}